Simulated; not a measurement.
{"formula": "Li5Fe3Sn2O10", "space_group": "P-1", "property": "relaxed structure and formation energy", "method": {"name": "r²SCAN+U (U = 2.5 eV on Fe)", "program": "dft", "known_error": "On oxides and halides with a U in our tests, it missed measured formation enthalpies by 0.03 eV per atom and volumes by 1% on average. Its competing phases and elements may have used any of our builds. Put on one zero, their energies agreed within 0.13 meV per atom in nine of ten, but about one magnetic run in fifty ended in another state."}, "notes": ["A learned potential took the relaxation's first steps, and DFT finished it. No distortion of lower symmetry was looked for, except any that an order of spins or orbitals brings, so the crystal may be unstable against one.", "The values with spin–orbit coupling rest on a further run, with no atom moved and the spins started along c. All the others leave it out.", "The hull is built from a list of measured and predicted phases of these elements, in the same method. Most of those were relaxed by a learned potential and then loosely by DFT, which in a few left the potential's cell as it was.", "The energies of the metals with a U, and of O₂, F₂ and Cl₂, each have a shift that is fitted to measured formation enthalpies.", "A label such as Li1 counts that element's sites, in the structure's order.", "The formation energy is relative to bcc Li, Fe's fitted energy, grey Sn and O₂'s fitted energy.", "Our list of phases has no other structure of this formula, so none was compared.", "The relaxed crystal is itself among the listed phases, one from the Materials Project.", "Its gap is called direct or indirect in the zone of the magnetic cell, which is twice as large as the crystal's primitive cell and folds its bands.", "In our tests on oxides, the gap in r²SCAN with a U missed measured ones by 0.5 eV on average, and was about as often too wide as too narrow.", "r²SCAN+U can choose the wrong magnetic order, or give one to a crystal that really has none."], "caution": "Some of these results are doubtful; see the notes after them.", "values": {"formation_energy_eV_per_atom": -1.935, "energy_above_hull_meV_per_atom": 25, "band_gap_eV": 1.17, "gap_is_direct": false, "least_direct_gap_eV": 1.2, "density_g_per_cm3": 5.07, "volume_Å3_per_atom": 9.81, "magnetic_order": "antiferromagnetic", "kind_of_order_is_decided_in_this_method": true, "net_moment_μB_per_formula_unit": 0.0, "formation_energy_with_spin_orbit_eV_per_atom": -1.932, "band_gap_with_spin_orbit_eV": 1.16, "dimensions_of_bonding": 3, "is_polar": false, "nearest_neighbours_Å": {"Fe–O": 2.02, "Sn–O": 2.04, "Li–O": 2.05}, "neighbours": {"Li1, Li2 and Li3": "6 O at 2.05 to 2.42 Å [LiO₆ octahedron, uneven bonds, angles 81 to 101°]", "Fe1": "6 O (2 at 2.02, 2 at 2.06 and 2 at 2.11 Å) [FeO₆ octahedron, angles 86 to 94°]", "Fe2": "6 O at 2.03 to 2.23 Å [FeO₆ octahedron, angles 84 to 98°]", "Sn": "6 O (1 at 2.04, 1 at 2.05 and 4 at 2.09 Å) [SnO₆ octahedron, angles 83 to 96°]", "O1": "2 Sn at 2.05 and 2.09 Å and 4 Li at 2.10 to 2.34 Å", "O2": "1 Fe at 2.03 Å, 1 Sn at 2.04 Å and 4 Li at 2.05 to 2.14 Å", "O3 and O4": "1 Sn at 2.09 Å, 3 Fe at 2.06 to 2.23 Å and 2 Li at 2.08 to 2.42 Å", "O5": "2 Fe at 2.02 and 2.15 Å, 1 Sn at 2.09 Å and 3 Li (1 at 2.13, 1 at 2.17 and 1 at 2.34 Å)"}, "shortest_distances_of_other_pairs_Å": {"Li–Li": 2.68, "Li–Fe": 2.95, "Li–Sn": 2.99, "Fe–Fe": 2.99, "Fe–Sn": 3.02, "Sn–Sn": 3.03}, "lowest_mixture_of_other_formulas": [{"formula": "LiFeO2", "space_group": "I4_1/amd", "share_of_atoms": 0.467, "formation_energy_eV_per_atom": -1.949, "structure_is_from": "the Materials Project"}, {"formula": "Li2SnO3", "space_group": "C2/c", "share_of_atoms": 0.4, "formation_energy_eV_per_atom": -2.135}, {"formula": "SnO2", "space_group": "P4_2/mnm", "share_of_atoms": 0.1, "formation_energy_eV_per_atom": -1.968, "structure_is_from": "the Materials Project"}, {"formula": "Fe", "share_of_atoms": 0.033}], "energy_above_that_mixture_meV_per_atom": 25}, "structure": {"cell": {"a": 5.147, "b": 5.294, "c": 7.991, "alpha": 71.97, "beta": 71.96, "gamma": 80.43}, "sites": [["Li", "1a", 0, 0, 0], ["Li", "2i", 0.4927, 0.9104, 0.7053], ["Li", "2i", 0.4959, 0.7386, 0.0859], ["Fe", "1h", 0.5, 0.5, 0.5], ["Fe", "2i", 0.0083, 0.809, 0.3912], ["Sn", "2i", 0.0069, 0.3979, 0.1982], ["O", "2i", 0.228, 0.6443, 0.9616], ["O", "2i", 0.2362, 0.0548, 0.1623], ["O", "2i", 0.239, 0.4359, 0.3612], ["O", "2i", 0.254, 0.8251, 0.5642], ["O", "2i", 0.2619, 0.2828, 0.7358]], "relaxed_in": "r²SCAN+U (U = 2.5 eV on Fe)", "before_relaxation": {"source": "a calculated one from the Materials Project", "space_group": "P-1", "cell": {"a": 5.231, "b": 5.355, "c": 8.064, "alpha": 72.31, "beta": 71.94, "gamma": 80.32}, "sites": [["Li", "1a", 0, 0, 0], ["Li", "2i", 0.493, 0.9079, 0.7075], ["Li", "2i", 0.4949, 0.7323, 0.0921], ["Fe", "1h", 0.5, 0.5, 0.5], ["Fe", "2i", 0.003, 0.808, 0.3941], ["Sn", "2i", 0.0096, 0.3967, 0.1979], ["O", "2i", 0.2297, 0.6431, 0.9597], ["O", "2i", 0.2375, 0.0543, 0.162], ["O", "2i", 0.2456, 0.4405, 0.3587], ["O", "2i", 0.2551, 0.8217, 0.5613], ["O", "2i", 0.2611, 0.2822, 0.7324]]}}, "notes_on_the_results": {"notes": ["Through its 6 O, Li1 shares edges with 6 Li, 2 Fe and 4 Sn, and corners with 4 Li (Li–O–Li 172 to 177°) and 2 Fe. Through its 6 O, Li2 shares edges with 5 Li, 5 Fe and 2 Sn, and corners with 1 Li (Li–O–Li 172°), 2 Fe and 3 Sn. Through its 6 O, Li3 shares edges with 7 Li, 2 Fe and 3 Sn, and corners with 1 Li (Li–O–Li 177°), 3 Fe and 2 Sn. Through its 6 O, Fe1 shares edges with 6 Li, 4 Fe and 2 Sn, and corners with 2 Li, 2 Fe (Fe–O–Fe 175°) and 2 Sn. Through its 6 O, Fe2 shares edges with 5 Li, 4 Fe and 3 Sn, and corners with 5 Li and 1 Fe (Fe–O–Fe 175°). Through its 6 O, Sn shares edges with 7 Li, 4 Fe and 1 Sn, and corners with 5 Li and 1 Fe.", "The lowest calculated mixture of competing phases rests on the fitted energy of Fe, with which that metal's compounds are usually off by 0.1 eV for each of its atoms, and seldom by over 0.3. Alloys and other metal-rich compounds of Fe are left out in r²SCAN+U, and one of them might lower the mixture.", "Occupations of the d shells' natural orbitals, out of 1 for each spin, with U = 2.5 eV on Fe: Fe1, majority 1.00 × 3, 0.99 × 2 and minority 0.30, 0.23, 0.14, 0.09, 0.07; Fe2, majority 1.00 × 4, 0.99 and minority 0.95, 0.15, 0.09, 0.05, 0.04.", "The electrons with a U may settle in several states, and this is the lowest that a search found in this cell."]}, "run_times": {"relaxation_and_ground_state": ["The learned potential PET-OMat, first guess at the structure, which DFT may not use (20 atoms): 11 s on 4 vCPUs (Intel Xeon).", "r²SCAN+U single point, 30 runs (spin-polarised): from 6 s (40 atoms, 18 k-points, light settings) to 64 s (40 atoms, 120 k-points) on 16 vCPUs, summing to 11 min.", "r²SCAN+U single point (20 atoms, 72 k-points, light settings): 16 s on 4 vCPUs (Intel Xeon).", "r²SCAN+U search for the lowest filling of the orbitals, 2 runs (spin-polarised, light settings): 55 s (40 atoms, 8 k-points) and 2.2 min (20 atoms, 18 k-points) on 4 vCPUs (Intel Xeon).", "r²SCAN+U relaxation, 2 runs (spin-polarised): 54 s (40 atoms, 24 k-points, 5 steps) and 66 s (20 atoms, 120 k-points, 7 steps) on 16 vCPUs (Intel Xeon).", "r²SCAN+U single point with band energies, 3 runs (40 atoms, spin-polarised): from 13 s (24 k-points, bands at 14 k-points) to 1.9 min (120 k-points, bands at 115 k-points) on 16 vCPUs, summing to 3.8 min.", "r²SCAN+U+SOC single point with band energies (40 atoms, 24 k-points, bands at 14 k-points): 1.7 min on 16 vCPUs (Intel Xeon).", "Together these used 5.1 vCPU-hours."]}}